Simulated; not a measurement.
{"formula": "MnSn2Te4", "space_group": "C2/m", "property": "phonon spectrum", "method": {"name": "harmonic phonons by finite displacements in r²SCAN+rVV10", "program": "The DFT code for the forces and phonopy 4.13 for the interpolation, with our own scripts for the force constants and sums", "known_error": "In our tests on crystals that r²SCAN makes magnetic metals, the highest optical frequency at Γ, without any longitudinal shift, was typically 4% from the measured one and at worst 19% (12 crystals), but it gave a stable ferromagnet (hcp Co) a large imaginary mode in two programs."}, "notes": ["The force constants are from frozen waves at 6 distinct wavevectors, on a superlattice that is at least 8 Å across. The softest waves were calculated again with more k-points.", "The electrons are smeared by 0.15 eV, which weakens any anomaly that comes from the Fermi surface.", "On a superlattice under 10 Å across the displacements may be off by 5% or more, since it has few of the long waves on which they rest.", "The sums over the modes are given whether or not the crystal survives to each temperature, and leave out anharmonicity, thermal expansion, the electrons' part and the spins' part.", "The k-points can move a metal's low modes far: in our tests a denser mesh raised one by half in one metal, and made a large imaginary one real in another.", "An instability that the Fermi surface causes between the calculated wavevectors could be missed, as could a weak one to a uniform strain.", "The Debye temperature is that of a Debye spectrum with the same mean frequency, and can lie far from the usual one, which rests on the sound waves.", "The dispersion's lines are in the reciprocal axes of the conventional cell, and run from Γ up to the wave that doubles the primitive cell. A point with * is interpolated, which is least sure for the lowest branches, and can make a real mode imaginary. On a superlattice under 10 Å across, a low mode with * can be off by half or more, as one was in our test of HfVGe.", "Wavevectors q are in the reciprocal axes of the conventional cell.", "The values leave out spin–orbit coupling.", "The remaining notes are on the crystal's structure and ground state.", "r²SCAN+rVV10 can give a metal moments that are too large, or that the real one lacks, and can choose the wrong order."], "structure": {"cell": {"a": 15.377, "b": 4.131, "c": 7.333, "beta": 115.52}, "sites": [["Mn", "2a", 0, 0, 0], ["Sn", "4i", 0.2633, 0, 0.2836], ["Te", "4i", 0.1108, 0, 0.4424], ["Te", "4i", 0.3863, 0, 0.0388]], "relaxed_in": "r²SCAN+rVV10", "starting_structure": "a calculated one from the Alexandria database"}, "values": {"has_imaginary_modes": false, "highest_frequency_cm-1": 188, "optical_frequencies_at_gamma_cm-1": [48, 49, 52, 64, 75, 82, 82, 87, 90, 92, 113, 120, 120, 121, 142, 150, 172, 188], "frequencies_at_zone_boundary_cm-1": {"q = (1, 0, 1/2)": [21, 23, 49, 50, 51, 53, 65, 71, 82, 84, 84, 99, 102, 108, 120, 120, 121, 141, 144, 172, 180], "q = (1, 0, 0)": [28, 34, 43, 46, 51, 57, 59, 70, 76, 84, 85, 100, 102, 114, 118, 121, 123, 146, 161, 170, 181], "q = (0, 0, 1/2)": [31, 35, 40, 42, 54, 62, 66, 68, 75, 84, 87, 96, 98, 109, 121, 122, 123, 144, 146, 169, 182], "q = (1/2, 1/2, 0)": [41, 48, 50, 64, 65, 67, 68, 80, 82, 84, 92, 98, 102, 107, 121, 125, 127, 137, 138, 170, 181], "q = (1/2, 1/2, 1/2)": [42, 46, 49, 54, 60, 66, 69, 75, 82, 90, 90, 94, 106, 109, 119, 125, 127, 142, 146, 170, 180]}, "dispersion_cm-1": {"(ζ, 0, 0)": {"ζ = 0": [0, 0, 0, 48, 49, 52, 64, 75, 82, 82, 87, 90, 92, 113, 120, 120, 121, 142, 150, 172, 188], "ζ = 1/4*": [10, 10, 18, 48, 50, 52, 63, 77, 79, 83, 86, 89, 97, 112, 120, 120, 122, 143, 152, 172, 187], "ζ = 1/2*": [18, 19, 34, 47, 51, 52, 61, 72, 80, 84, 85, 91, 104, 110, 120, 120, 122, 144, 156, 171, 185], "ζ = 3/4*": [25, 28, 44, 46, 51, 53, 60, 70, 78, 85, 85, 96, 105, 111, 119, 121, 123, 145, 159, 171, 182], "ζ = 1": [28, 34, 43, 46, 51, 57, 59, 70, 76, 84, 85, 100, 102, 114, 118, 121, 123, 146, 161, 170, 181]}, "(0, ζ, 0)": {"ζ = 0": [0, 0, 0, 48, 49, 52, 64, 75, 82, 82, 87, 90, 92, 113, 120, 120, 121, 142, 150, 172, 188], "ζ = 1/4*": [25, 30, 39, 60, 62, 66, 68, 69, 76, 80, 87, 98, 101, 111, 120, 126, 128, 135, 144, 176, 177], "ζ = 1/2*": [38, 47, 54, 61, 66, 67, 69, 80, 81, 89, 92, 96, 98, 108, 121, 126, 128, 135, 139, 170, 181], "ζ = 3/4*": [38, 43, 50, 52, 55, 64, 77, 79, 80, 82, 86, 100, 102, 110, 121, 128, 129, 138, 145, 174, 175], "ζ = 1": [28, 34, 43, 46, 51, 57, 59, 70, 76, 84, 85, 100, 102, 114, 118, 121, 123, 146, 161, 170, 181]}, "(0, 0, ζ)": {"ζ = 0": [0, 0, 0, 48, 49, 52, 64, 75, 82, 82, 87, 90, 92, 113, 120, 120, 121, 142, 150, 172, 188], "ζ = 1/8*": [9, 11, 19, 47, 48, 52, 63, 75, 83, 84, 86, 90, 93, 113, 120, 120, 122, 142, 150, 171, 187], "ζ = 1/4*": [19, 21, 35, 45, 47, 53, 63, 75, 84, 85, 86, 89, 96, 112, 120, 120, 122, 142, 149, 171, 184], "ζ = 3/8*": [28, 29, 42, 43, 53, 54, 64, 72, 80, 85, 86, 93, 98, 110, 120, 121, 123, 143, 148, 170, 182], "ζ = 1/2": [31, 35, 40, 42, 54, 62, 66, 68, 75, 84, 87, 96, 98, 109, 121, 122, 123, 144, 146, 169, 182]}}, "density_of_states": {"bin_width_cm-1": 10, "percent_of_modes": [0, 1, 2, 4, 8, 9, 8, 9, 10, 7, 7, 4, 13, 3, 6, 1, 0, 8, 2]}, "mean_frequency_cm-1": 95, "mean_frequency_by_element_cm-1": {"Mn": 135, "Sn": 90, "Te": 88}, "debye_temperature_of_the_mean_frequency_K": 182, "widest_gap_cm-1": 8, "branch_groups": [{"branches": 19, "range_cm-1": [0, 161], "kinetic_energy_percent": {"Te": 61, "Sn": 31}}, {"branches": 2, "range_cm-1": [169, 188], "kinetic_energy_percent": {"Mn": 79, "Te": 18}}], "zero_point_energy_meV_per_atom": 17.7, "vibrational_free_energy_meV_per_atom": {"50 K": 16, "100 K": 8, "200 K": -24, "298 K": -68, "600 K": -246, "1000 K": -542}, "vibrational_entropy_J_per_K_mol_atoms": {"50 K": 9.5, "100 K": 21.9, "200 K": 37.7, "298 K": 47.3, "600 K": 64.6, "1000 K": 77.3}, "isochoric_heat_capacity_J_per_K_mol_atoms": {"50 K": 14.2, "100 K": 21.0, "200 K": 23.8, "298 K": 24.4, "600 K": 24.8, "1000 K": 24.9}, "isochoric_specific_heat_at_298_K_J_per_g_K": 0.213, "mean_on_site_force_constant_N_per_m": {"Mn": 67, "Sn": 67, "Te": 67}, "rms_displacement_along_one_axis_at_298_K_Å": {"Mn": 0.137, "Sn": 0.135, "Te": 0.123}, "rms_displacement_along_one_axis_at_0_K_Å": {"Mn": 0.054, "Sn": 0.045, "Te": 0.043}, "rms_displacement_by_axis_at_298_K_Å": {"Mn": {"a": 0.121, "b": 0.12, "c": 0.157}, "Sn": {"a": 0.138, "b": 0.133, "c": 0.128}, "Te": {"a": 0.121, "b": 0.122, "c": 0.125}}}, "ground_state": {"method": "r²SCAN+rVV10", "program": "dft", "energy_above_hull_meV_per_atom": 48, "magnetic_order": "antiferromagnetic"}, "notes_on_the_results": {"notes": ["The zone's boundary is listed only where a wave doubles the cell. The softest mode there has 58% of its kinetic energy on Te and 36% on Sn, and moves the atoms mostly along b.", "The forces are those of its calculated antiferromagnetic order at 0 K."]}, "run_times": {"this_property": ["r²SCAN+rVV10 single point, 74 runs (spin-polarised): from 31 s (14 atoms, 240 k-points) to 6.2 min (28 atoms, 120 k-points) on 16 vCPUs, summing to 2.7 h.", "phonopy, phonon spectrum and thermal properties from given force constants (7 atoms): 2 s on 4 vCPUs (Intel Xeon).", "phonopy, phonon density of states from given force constants (7 atoms): 1 s on 4 vCPUs (Intel Xeon).", "phonopy, phonon dispersion from given force constants (7 atoms): 2 s on 4 vCPUs (Intel Xeon).", "Together these used 43 vCPU-hours."]}}